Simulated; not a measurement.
{"formula": "CaYRh2Ga", "space_group": "Imm2", "property": "surface energy and work function", "of": {"face": "(0 1 1)", "terminations": ["Y, with Rh at 0.24 Å beneath it as cut", "Ca, with Rh at 0.18 Å beneath it as cut"]}, "method": {"name": "r²SCAN on a slab", "program": "dft", "known_error": "In our r²SCAN tests, work functions were 0.2 eV too low on average and up to 0.7 (37 faces of 16 crystals), and five elements' mean surface energies within 21% of measurement; compounds' are untested."}, "notes": ["The surface stress is rough: in our test on one face of a metal, it went from 0.8 to 1.9 N/m with the mesh and the thickness.", "The cut breaks 14.4 Ca–Y (3.40 to 3.65 Å), 9.6 Ca–Rh (3.02 Å), 9.6 Y–Rh (2.96 Å), 4.8 Ca–Ga (3.38 Å), 4.8 Rh–Rh (2.84 Å) and 4.8 Y–Ga (3.37 Å) bonds per nm², for the two new faces together.", "The slab's two sides differ, so its energy and stress are their means, and any pair of numbers is in the order of the terminations.", "The slab is bare and stoichiometric. A learned potential (PET-OMat) chose its cut and starting positions, from which r²SCAN relaxed it, with its middle held. A reconstruction may have been missed, and no other thickness was tried."], "values": {"mean_surface_energy_J_per_m2": 1.28, "work_function_eV": [3.63, 3.18], "mean_tensile_surface_stress_averaged_over_directions_N_per_m": 1.1, "outer_atoms_move_out_from_slab_middle_A": [{"Y": -0.14}, {"Ca": 0.13}]}, "structure": {"cell": {"a": 4.026, "b": 5.831, "c": 8.553}, "sites": [["Ca", "2a", 0, 0, 0], ["Y", "2a", 0, 0, 0.3978], ["Rh", "4d", 0, 0.2568, 0.7052], ["Ga", "2b", 0, 0.5, 0.2007]], "relaxed_in": "r²SCAN", "starting_structure": "a calculated one from the Open Quantum Materials Database", "slab": {"atoms": 15, "thickness_A": 14.5, "surface_cell": {"a": 4.03, "b": 5.55, "gamma": 68.7}}}, "ground_state": {"method": "r²SCAN", "program": "dft", "energy_above_hull_meV_per_atom": 16, "magnetic_order": "none"}, "notes_on_the_results": {"notes": ["Another cut of this face gives 1.29 J/m², as the mean of its two sides."]}, "run_times": {"this_property": ["The learned potential PET-OMat, first guess at the structure, which DFT may not use (5 atoms): 8 s on 4 vCPUs (AMD EPYC).", "The learned potential PET-OMat, screening and relaxations of candidate slabs, 3 runs (at most 112 atoms): from 34 s (1 face) to 1.8 min (12 faces) on 16 vCPUs, summing to 2.9 min.", "r²SCAN relaxation in a fixed cell, 5 runs (cell with vacuum): from 23 s (15 atoms, 81 k-points, 4 steps) to 75 s (40 atoms, 28 k-points, 5 steps) on 16 vCPUs (AMD EPYC), summing to 3.2 min.", "r²SCAN single point, 7 runs: from 13 s (5 atoms, 14×14×14 k-mesh) to 85 s (40 atoms, 60 k-points, cell with vacuum) on 16 vCPUs, summing to 4.3 min.", "r²SCAN single point, 2 runs (5 atoms): 44 s (1,800 k-points) and 90 s (2,240 k-points) on 4 vCPUs (AMD EPYC).", "Together these used 2.9 vCPU-hours.", "These runs were for 5 cuts of its faces together."]}}